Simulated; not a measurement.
{"subject": "Diffusion of one Cr adatom at a B step (with a triangular microfacet) of Pt(111)", "series": ["Adatoms at a B step (with a triangular microfacet) of Pt(111), in which the adatom changes", "Cr adatoms at a B step (with a triangular microfacet) of metals' close-packed faces, in which the substrate's metal changes"], "substrate": "The cell has Pt₉₆ and one adatom, in 11.08 × 13.00 Å at 90°, and is 25.1 Å high. It was cut from the fcc crystal (a = 3.918 Å in PBEsol), with close-packed rows along x, and its lowest 48 atoms are held. The slab is the vicinal (3 3 2) face, whose straight steps have no kinks and lie only five or six rows apart. The clean slab was relaxed in each semilocal method, also from one random shake, which found nothing lower by over 0.02 eV. No other reconstruction was tried, whatever the real face does.", "method": {"PBEsol": "Plane-wave PAW in the DFT code, with a cutoff of 420 eV (the middle of a smooth one), 3 × 3 k-points centred on Γ, Gaussian smearing of 0.15 eV extrapolated to zero, and a dipole correction. Spin is collinear, with a free moment. Each site and saddle is converged to 0.03 eV/Å on DFT's own forces, and each saddle's DFT curvature along its path is negative or nearly zero, unless a doubt says otherwise. Forces had an SCF tolerance of 1e-6 eV an atom, which is looser than the default. Each energy had the default, and the program's search for lower electronic states. In a magnetic slab that search keeps the order of the slab's moments.", "r²SCAN+rVV10": "Converged in the same way at its own lattice constant (+0.2%), with a cutoff of 570 eV. Its points began at PBEsol's, and it had no search of its own for other sites or paths.", "RPBE": "Converged in the same way at its own lattice constant (+1.9%), with a cutoff of 420 eV. Its points began at PBEsol's, and it had no search of its own for other sites or paths.", "search": "The learned potential PET-OMat-S v1.0.0, corrected to this case's 53 PBEsol points, proposed the structures. From 18 unlike places it found 7 sites and traced 4 paths between sites, and 3 exchanges with one surface atom, of which DFT followed the lowest if it came within about 0.6 eV of the hops. Every energy here is DFT's, but which sites a saddle joins, and the stability of each point in other directions, rest on that corrected potential.", "left_out": "The energies have no zero-point or thermal part, and no spin–orbit coupling. The cell is neutral, and the surface has no defects but those named."}, "known_errors": ["Against 5 measured barriers along steps, r²SCAN+rVV10's median error is 35% (0.27 eV), and against 10 measured Ehrlich–Schwoebel barriers it is 0.15 eV (120% of their mean size), with 0.68 eV the worst. PBEsol's are 39% and 136%, and RPBE's 30% and 98%. Always guessing the median measured value would err by 18% and 0.05 eV (44%), so both miss our marks. It was noticed afterwards that one measured descent probably counts from a trap at the step's brink. Counted so, r²SCAN+rVV10's median error falls to 0.10 eV (85%), which still misses. Real steps have kinks, at which descent can be easier. On flat faces, mostly of metals, r²SCAN+rVV10's barriers have a median error of 26% against 87 measurements, which misses our mark of 20%.", "Against 26 measured adsorption energies of metal atoms, nearly all on metals, r²SCAN+rVV10's median error is 26% (0.53 eV; always guessing the measured median gives 15%), and it binds too strongly in 21. That misses our mark of 10%.", "A harder search from other starts, begun on another potential, was made for 7 random cases of this sort (1 slower one had not ended, and may do worse). It changed none of 27 barriers by over 0.03 eV, and 1 more had a value in only one of the searches. Rearranged structures are only met by chance, and it met one over 0.1 eV below the usual search's lowest in none of those cases.", "In 4 random cases at steps, one more layer with a finer k-mesh and more vacuum changed barriers by a mean of 0.02 eV (4% of their mean size) and at most 0.05 eV, and adsorption energies by a mean of 0.01 eV (1% or less of their mean size) and at most 0.01 eV. It changed one case's Ehrlich–Schwoebel barriers by more, from +0.09 to -0.06 eV by a hop, and from -0.07 to -0.16 by exchange. Wider terraces weren't tried. "], "meanings": "An adsorption energy is from the clean slab and the free atom, and is negative where the atom binds. The terrace's hop runs along the step, between the first and second rows behind the edge's own. A barrier for descending counts from the lowest site at the brink, or from the terrace's if the brink has none. An Ehrlich–Schwoebel barrier is the descent's saddle less that of the terrace's hop. In an exchange the adatom takes the place of an atom of the edge, and pushes it out to the step's foot. Exchange on the terrace and along the foot isn't covered, though on some (100) faces it is the terrace's easier move.", "doubts": ["Some of these results are doubtful; see the notes after them."], "energies_eV": {"barrier for hopping on the terrace": {"PBEsol": 0.175, "r²SCAN+rVV10": 0.162, "RPBE": 0.156}, "barrier for hopping along the step's foot": {"PBEsol": 0.375, "r²SCAN+rVV10": 0.428, "RPBE": 0.329}, "barrier for descending by a hop": {"PBEsol": 0.494, "r²SCAN+rVV10": 0.55, "RPBE": 0.44}, "Ehrlich–Schwoebel barrier, by a hop": {"PBEsol": 0.366, "r²SCAN+rVV10": 0.452, "RPBE": 0.346}, "barrier for descending by exchange": {"PBEsol": 0.35, "r²SCAN+rVV10": 0.498, "RPBE": 0.38}, "Ehrlich–Schwoebel barrier, by exchange": {"PBEsol": 0.223, "r²SCAN+rVV10": 0.399, "RPBE": 0.286}, "energy at the step's foot, from the terrace": {"PBEsol": -0.806, "r²SCAN+rVV10": -0.729, "RPBE": -0.611}, "adsorption energy at the step's foot": {"PBEsol": -4.593, "r²SCAN+rVV10": -4.334, "RPBE": -3.632}}, "agreement_between_methods": ["The barrier for hopping along the step's foot spans 0.099 eV among these 3 methods, or 26% of their mean size.", "The adsorption energy at the step's foot spans 0.961 eV among these 3 methods, or 23% of their mean size.", "Of descent by a hop and descent by exchange, descent by exchange is lower in PBEsol, r²SCAN+rVV10 and RPBE.", "They agree on the sign of each energy that more than one of them gives."], "rates_per_second": {"about": "At 25, 100, 250 and 400 °C, for crossing one copy of that saddle from the site that its barrier counts from, by transition-state theory with no tunnelling or recrossing. Every method takes PBEsol's prefactors, which treat the adatom alone, on a held slab, as a quantum harmonic oscillator. The prefactors haven't been checked against measurements, and an error of 0.1 eV in a barrier changes a rate 49-fold at 25 °C and 5.6-fold at 400 °C.", "hopping on the terrace": {"prefactor": "2.8e12, 2.8e12, 2.8e12, 2.8e12 (from vibrations of 3.3, 4.0 and 6.3 THz at the site, and 4.9 and 6.3 THz across the saddle)", "note": "The barrier is under 3 kT from 400 °C in r²SCAN+rVV10 and RPBE. The motion is then no longer by separate hops, and the rate is only a scale.", "PBEsol": "3.1e9, 1.2e10, 5.7e10, 1.4e11", "r²SCAN+rVV10": "5.1e9, 1.8e10, 7.6e10, 1.7e11", "RPBE": "6.4e9, 2.2e10, 8.7e10, 1.9e11", "fastest_over_slowest": "2.1, 1.8, 1.5, 1.4"}, "hopping along the step's foot": {"prefactor": "2.3e12, 2.3e12, 2.3e12, 2.3e12 (from vibrations of 2.6, 4.8 and 6.4 THz at the site, and 5.1 and 6.7 THz across the saddle)", "PBEsol": "1.0e6, 2.0e7, 5.6e8, 3.5e9", "r²SCAN+rVV10": "1.3e5, 3.8e6, 1.7e8, 1.4e9", "RPBE": "6.2e6, 8.2e7, 1.5e9, 7.8e9", "fastest_over_slowest": "47, 22, 9, 5.5"}, "descending by a hop": {"prefactor": "2.5e12, 2.5e12, 2.5e12, 2.5e12 (from vibrations of 3.1, 4.0 and 6.1 THz at the site, and 5.4 and 5.6 THz across the saddle)", "PBEsol": "1.1e4, 5.3e5, 4.4e7, 5.0e8", "r²SCAN+rVV10": "1.3e3, 9.3e4, 1.3e7, 1.9e8", "RPBE": "9.1e4, 2.9e6, 1.4e8, 1.3e9", "fastest_over_slowest": "72, 31, 11, 6.7"}, "descending by exchange": {"prefactor": "2.8e12, 2.8e12, 2.8e12, 2.8e12 (assumed to be that for hopping on the terrace, so these rates may be tenfold off or more)", "PBEsol": "3.4e6, 5.2e7, 1.2e9, 6.6e9", "r²SCAN+rVV10": "1.1e4, 5.2e5, 4.4e7, 5.2e8", "RPBE": "1.0e6, 2.0e7, 6.0e8, 3.9e9", "fastest_over_slowest": "3.2e2, 1.0e2, 27, 13"}}, "sites_and_saddles_in_PBEsol": {"terrace site": {"nearest_neighbours_A": "2 Pt at 2.44, 1 Pt at 2.48", "distance_beyond_the_edge's_row_A": -2.93, "height_over_the_edge's_row_A": 2.02, "most_displaced_atom_of_the_slab": "Pt, by 0.10 Å", "adatom's_Bader_charge_e": 0.89, "adatom's_Hirshfeld_moment_muB": 3.55, "cell's_moment_muB": 2.74, "change_in_the_work_function_eV": -0.73, "atoms_around_the_adatom_A": "Cr 0.00 0.00 0.00; Pt 1.46 0.97 -1.69; Pt -1.46 0.97 -1.69; Pt 0.00 -1.36 -2.07; Pt 0.00 3.23 -1.48; Pt 2.79 -1.34 -2.12; Pt -2.79 -1.34 -2.12"}, "saddle on the terrace": {"energy_over_the_terrace_site_eV": 0.175, "nearest_neighbours_A": "2 Pt at 2.39", "distance_beyond_the_edge's_row_A": -3.42, "height_over_the_edge's_row_A": 2.02, "most_displaced_atom_of_the_slab": "Pt, by 0.14 Å", "adatom's_Bader_charge_e": 0.88, "adatom's_Hirshfeld_moment_muB": 3.67, "cell's_moment_muB": 2.86, "change_in_the_work_function_eV": -0.69, "adatom's_rough_share_of_the_motion_along_the_path": 0.94, "atoms_around_the_adatom_A": "Cr 0.00 0.00 0.00; Pt 0.74 1.54 -1.67; Pt -0.77 -0.92 -2.07; Pt -2.06 1.39 -1.53; Pt 2.03 -0.85 -1.94; Pt 0.67 -3.16 -2.44; Pt -0.73 3.74 -1.39; Pt 3.48 1.44 -1.65; Pt -3.51 -0.86 -2.04"}, "site at the brink": {"energy_over_the_terrace_site_eV": 0.047, "nearest_neighbours_A": "2 Pt at 2.44, 1 Pt at 2.49", "distance_beyond_the_edge's_row_A": -1.53, "height_over_the_edge's_row_A": 1.95, "most_displaced_atom_of_the_slab": "Pt, by 0.08 Å", "adatom's_Bader_charge_e": 0.87, "adatom's_Hirshfeld_moment_muB": 3.55, "cell's_moment_muB": 2.36, "change_in_the_work_function_eV": -0.72, "atoms_around_the_adatom_A": "Cr 0.00 0.00 0.00; Pt -1.46 -0.45 -1.90; Pt 1.46 -0.45 -1.90; Pt 0.00 1.89 -1.61; Pt 0.00 -2.71 -2.30; Pt -2.79 1.86 -1.64; Pt 2.79 1.86 -1.64; Pt 0.00 0.92 -4.07"}, "saddle of the descent by a hop": {"energy_over_the_terrace_site_eV": 0.541, "nearest_neighbours_A": "2 Pt at 2.34", "distance_beyond_the_edge's_row_A": 0.91, "height_over_the_edge's_row_A": 1.56, "most_displaced_atom_of_the_slab": "Pt, by 0.21 Å", "adatom's_Bader_charge_e": 0.8, "adatom's_Hirshfeld_moment_muB": 3.64, "cell's_moment_muB": 2.32, "change_in_the_work_function_eV": -0.67, "adatom's_rough_share_of_the_motion_along_the_path": 0.92, "atoms_around_the_adatom_A": "Cr 0.00 0.00 0.00; Pt -1.57 -0.57 -1.63; Pt 1.57 -0.57 -1.63; Pt 0.00 -2.79 -1.96; Pt 0.00 0.89 -3.35; Pt -2.79 -2.90 -1.96; Pt 2.79 -2.90 -1.96"}, "saddle of the descent by exchange": {"energy_over_the_terrace_site_eV": 0.397, "nearest_neighbours_A": "1 Pt at 2.25, 2 Pt at 2.37", "distance_beyond_the_edge's_row_A": -0.89, "height_over_the_edge's_row_A": 1.29, "most_displaced_atom_of_the_slab": "Pt, by 0.98 Å, with its neighbours 1 Cr at 2.25, 2 Pt at 2.59 Å", "adatom's_Bader_charge_e": 0.94, "adatom's_Hirshfeld_moment_muB": 2.69, "cell's_moment_muB": 1.43, "change_in_the_work_function_eV": -0.3, "adatom's_rough_share_of_the_motion_along_the_path": 0.41, "atoms_around_the_adatom_A": "Cr 0.00 0.00 0.00; Pt -0.01 2.06 -0.92; Pt 1.48 -1.21 -1.40; Pt -1.49 -1.21 -1.39; Pt 2.70 1.14 -1.05; Pt -2.72 1.15 -1.05; Pt -0.01 0.21 -3.32; Pt -0.01 -3.46 -1.79"}, "site at the step's foot": {"energy_over_the_terrace_site_eV": -0.806, "nearest_neighbours_A": "1 Pt at 2.45, 2 Pt at 2.60, 2 Pt at 2.64", "distance_beyond_the_edge's_row_A": 2.38, "height_over_the_edge's_row_A": -0.07, "most_displaced_atom_of_the_slab": "Pt, by 0.21 Å", "adatom's_Bader_charge_e": 0.95, "adatom's_Hirshfeld_moment_muB": 3.3, "cell's_moment_muB": 2.42, "change_in_the_work_function_eV": -0.24, "atoms_around_the_adatom_A": "Cr 0.00 0.00 0.00; Pt 0.00 -0.87 -2.28; Pt 1.38 1.49 -1.63; Pt -1.38 1.49 -1.63; Pt 1.38 -2.23 -0.31; Pt -1.38 -2.23 -0.31; Pt 2.79 -0.79 -2.11; Pt -2.79 -0.79 -2.11; Pt 0.00 3.80 -1.36"}, "saddle along the step's foot": {"energy_over_the_terrace_site_eV": -0.431, "nearest_neighbours_A": "2 Pt at 2.39, 2 Pt at 2.63", "distance_beyond_the_edge's_row_A": 2.32, "height_over_the_edge's_row_A": -0.07, "most_displaced_atom_of_the_slab": "Pt, by 0.13 Å", "adatom's_Bader_charge_e": 0.95, "adatom's_Hirshfeld_moment_muB": 3.3, "cell's_moment_muB": 2.34, "change_in_the_work_function_eV": -0.3, "adatom's_rough_share_of_the_motion_along_the_path": 0.89, "atoms_around_the_adatom_A": "Cr 0.00 0.00 0.00; Pt 0.00 1.63 -1.75; Pt 0.00 -2.38 -0.23; Pt 1.40 -0.77 -2.08; Pt -1.40 -0.77 -2.08; Pt 2.78 -2.30 -0.31; Pt -2.78 -2.30 -0.31; Pt 2.78 1.56 -1.74; Pt -2.78 1.56 -1.74"}}, "clean_surface": {"work_function_eV": {"PBEsol": 5.6, "r²SCAN+rVV10": 5.59, "RPBE": 5.34}, "largest_Hirshfeld_moment_of_an_atom_muB": {"PBEsol": 0.0, "r²SCAN+rVV10": 0.35, "RPBE": 0.0}}, "free_atom": {"moment_muB": {"PBEsol": 6.0, "r²SCAN+rVV10": 6.0, "RPBE": 6.0}}, "notes_on_the_results": {"doubts": ["At the saddle of the descent by a hop the curvature along the estimated path is +0.27 eV/Å² in RPBE, so it may be a shallow dip beside a slightly higher saddle.", "For the clean slab, the program warned in RPBE that it couldn't rule out a lower magnetic state.", "The clean slab is magnetic in r²SCAN+rVV10 (up to 0.35 μB on an atom), but not in PBEsol and RPBE. That magnetism may be an error of the functional, which its values then carry."]}, "run_times": ["r²SCAN+rVV10 relaxation of a bulk metal in the DFT code (1 atoms): 10 s on 8 vCPUs (AMD EPYC).", "r²SCAN+rVV10 relaxation of a clean slab (96 atoms): 3,255 s on 16 vCPUs (AMD EPYC).", "PBEsol relaxation of a bulk metal in the DFT code (1 atoms): 7 s on 8 vCPUs (AMD EPYC).", "PBEsol relaxation of a clean slab, 2 runs (96 atoms): 137 to 415 s each on 16 vCPUs (AMD EPYC).", "search for sites and paths on the learned potential PET-OMat-S v1.0.0 (97 atoms): 326 s on 8 vCPUs (AMD EPYC).", "PBEsol single points that steer the search in the DFT code, 9 runs (97 atoms): 17 to 26 s each on one H100.", "search for sites and paths on the learned potential PET-OMat-S v1.0.0, corrected to the DFT points so far, 4 runs (97 atoms): 196 to 369 s each on 8 vCPUs (AMD EPYC).", "PBEsol points that settle a minimum, and its search for lower states, in the DFT code, 3 runs (97 atoms): 35 to 69 s each on one H100.", "PBEsol points that settle a saddle, and its search for lower states, in the DFT code, 5 runs (97 atoms): 44 to 133 s each on one H100.", "PBEsol single point of a clean slab, with the search for lower states, in the DFT code (96 atoms): 382 s on 16 vCPUs (AMD EPYC).", "PBEsol states of a free atom in the DFT code (1 atoms): 10 s on 8 vCPUs (AMD EPYC).", "PBEsol single points for the adatom's vibrations in the DFT code, 6 runs (97 atoms): 37 to 47 s each on one H100.", "r²SCAN+rVV10 single point of a clean slab, with the search for lower states, in the DFT code (96 atoms): 2,962 s on 16 vCPUs (AMD EPYC).", "r²SCAN+rVV10 states of a free atom in the DFT code (1 atoms): 37 s on 8 vCPUs (AMD EPYC).", "r²SCAN+rVV10 points that settle a minimum, and its search for lower states, in the DFT code, 3 runs (97 atoms): 84 to 138 s each on one H100.", "r²SCAN+rVV10 points that settle a saddle, and its search for lower states, in the DFT code, 4 runs (97 atoms): 105 to 135 s each on one H100.", "RPBE relaxation of a bulk metal in the DFT code (1 atoms): 8 s on 8 vCPUs (AMD EPYC).", "RPBE relaxation of a clean slab, 2 runs (96 atoms): 187 to 917 s each on 16 vCPUs (AMD EPYC).", "RPBE single point of a clean slab, with the search for lower states, in the DFT code (96 atoms): 1,098 s on 16 vCPUs (AMD EPYC).", "RPBE states of a free atom in the DFT code (1 atoms): 10 s on 8 vCPUs (AMD EPYC).", "RPBE points that settle a minimum, and its search for lower states, in the DFT code, 3 runs (97 atoms): 34 to 55 s each on one H100.", "RPBE points that settle a saddle, and its search for lower states, in the DFT code, 4 runs (97 atoms): 41 to 148 s each on one H100."]}